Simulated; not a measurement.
{"formula": "C11H10N4O3", "space_group": "P-1", "property": "band gap under pressure", "method": {"name": "r²SCAN+rVV10, from cells of slightly less and more volume with the shape and atoms relaxed, at 0 K", "program": "dft", "known_error": "In our tests of r²SCAN on nine mostly stiff crystals without moments, the gap's dE/d ln V was on average 1.0 eV from the measured one and its dE/dP 7 meV per GPa, though a soft crystal's error per GPa can be many times that."}, "notes": ["Its molecules, chains or layers are only weakly bound to one another, so the modulus, and any slope per GPa, is rough.", "The remaining notes are on the crystal's structure and ground state.", "In a crystal of molecules, the gap in r²SCAN+rVV10 was typically 35 to 45% narrower than by G₀W₀ in our tests."], "caution": "Some of these results are doubtful; see the notes after them.", "values": {"gap_slope_with_pressure_meV_per_GPa": -31.2, "gap_slope_with_log_volume_eV": 0.46, "least_direct_gap_slope_with_log_volume_eV": 0.3, "hydrostatic_bulk_modulus_GPa": 14.6}, "structure": {"cell": {"a": 7.719, "b": 7.884, "c": 10.121, "alpha": 75.41, "beta": 76.74, "gamma": 61.11}, "sites": [["C", "2i", 0.0007, 0.4402, 0.1841], ["C", "2i", 0.0249, 0.4295, 0.7359], ["C", "2i", 0.0769, 0.803, 0.8699], ["C", "2i", 0.1101, 0.6647, 0.7772], ["C", "2i", 0.2425, 0.6384, 0.6556], ["C", "2i", 0.238, 0.8899, 0.3305], ["C", "2i", 0.2597, 0.5077, 0.5787], ["C", "2i", 0.3305, 0.1271, 0.3891], ["C", "2i", 0.3623, 0.9806, 0.3031], ["C", "2i", 0.4109, 0.7242, 0.1525], ["C", "2i", 0.4669, 0.1834, 0.8768], ["H", "2i", 0.0569, 0.6565, 0.2413], ["H", "2i", 0.1056, 0.4198, 0.0912], ["H", "2i", 0.1154, 0.9229, 0.4135], ["H", "2i", 0.1717, 0.9795, 0.9089], ["H", "2i", 0.1722, 0.298, 0.5584], ["H", "2i", 0.3209, 0.8561, 0.7719], ["H", "2i", 0.3301, 0.7186, 0.6203], ["H", "2i", 0.3551, 0.4795, 0.4819], ["H", "2i", 0.3477, 0.2111, 0.9621], ["H", "2i", 0.4325, 0.6189, 0.091], ["O", "2i", 0.064, 0.1646, 0.0356], ["O", "2i", 0.1852, 0.1584, 0.4851], ["O", "2i", 0.4419, 0.208, 0.3606], ["N", "2i", 0.1535, 0.4066, 0.6204], ["N", "2i", 0.2008, 0.8827, 0.8467], ["N", "2i", 0.2633, 0.7605, 0.2561], ["N", "2i", 0.4899, 0.0566, 0.8013]], "relaxed_in": "r²SCAN+rVV10", "starting_structure": "a measured one from the Crystallography Open Database"}, "ground_state": {"method": "r²SCAN+rVV10", "program": "dft", "energy_above_hull_meV_per_atom": 219, "band_gap_eV": 2.59, "magnetic_order": "none"}, "notes_on_the_results": {"notes": ["With 2% less and more volume (steps of 0.02 in ln V), and the shape and atoms relaxed, the pressure changes by +0.32 and −0.27 GPa, which is a bulk modulus of 14.6 GPa. Each 1% of volume changes a by 0.26%, b by 0.18% and c by 0.33%, and the angles too.", "The r²SCAN+rVV10 gap changes by −9 meV when squeezed and by +9 meV when stretched, so dE/d ln V is 0.46 eV and dE/dP is −31.2 meV per GPa.", "The least direct gap changes by −6 meV when squeezed and by +6 meV when stretched, so its dE/d ln V is 0.30 eV and its dE/dP is −20.5 meV per GPa.", "A slope of under 1 eV in the volume is within the method's error, so even its sign is unsure.", "The remaining notes are on the crystal's structure and ground state.", "Its volume ends 5% smaller than in the measured structure from which it began. The calculation leaves out thermal and zero-point expansion."]}, "run_times": {"this_property": ["r²SCAN+rVV10 relaxation in a fixed cell, 11 runs (56 atoms, 80 k-points): from 34 s (2 steps) to 3.3 min (9 steps) on 16 vCPUs, summing to 15 min.", "r²SCAN+rVV10 single point with band energies, 3 runs (56 atoms, 18 k-points, bands at 55 k-points): 20 to 29 s each on 16 vCPUs (Intel Xeon), summing to 73 s.", "Together these used 4.3 vCPU-hours."]}}